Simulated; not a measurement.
{"formula": "LiAsF6·3H2O", "space_group": "P6_3mc", "property": "lattice thermal conductivity", "of": {"temperature_K": 600}, "method": {"name": "the phonons' Boltzmann equation with three-phonon, four-phonon and isotope scattering, and wave-like tunnelling between branches, on forces from r²SCAN+rVV10", "program": "The DFT code, phono3py 4.13 and FourPhonon 1.3, with our own scripts for the force constants", "known_error": "In our tests near 300 K, some in PBEsol, crystals that were too anharmonic for this method or had imaginary modes came out at 0.3 to 4 times the measured value."}, "notes": ["The crystal is taken as perfectly ordered, and any mixing of its elements on one kind of site, as in a solid solution, would usually lower the conductivity, and greatly if their masses differ widely.", "An element's sites are numbered in the order in which the structure lists them.", "Wavevectors q are in the reciprocal axes of the conventional cell.", "The remaining notes are on the crystal's structure and ground state.", "The gap in r²SCAN+rVV10 is typically 20 to 30% too narrow, by our tests."], "caution": "Some of these results are doubtful; see the notes after them.", "structure": {"cell": {"a": 8.269, "c": 5.285}, "sites": [["Li", "2a", 0, 0, -0.0043], ["H", "12d", 0.0597, 0.3049, 0.2399], ["As", "2b", "1/3", "2/3", 0.8844], ["O", "6c", 0.1115, 0.8885, 0.2461], ["F", "6c", 0.2338, 0.7662, 0.6971], ["F", "6c", 0.4328, 0.5672, 0.076]], "relaxed_in": "r²SCAN+rVV10", "starting_structure": "a calculated one from the Materials Project"}, "values": {"conductivity_W_per_m_K": null}, "ground_state": {"method": "r²SCAN+rVV10", "program": "dft", "energy_above_hull_meV_per_atom": 0, "magnetic_order": "none"}, "notes_on_the_results": {"notes": ["The conductivity isn't settled, since at 600 K the calculated widths of its phonons are on average 99.5% of their frequencies, counting none as over 100%, and we trust this perturbation theory only up to 8%. Without four-phonon scattering, whose calculated rates are unsure once they are so high, the mean width would be 16.1%. The fitted force constants give no imaginary phonon.", "Much of the heat would pass by tunnelling between modes, which this method overestimates in a crystal of weakly bound layers, chains or molecules. The solution itself came to 1.60 W/(m K), as a mean over directions. That and the figures below may be far off, and count as no values. In our tests, crystals that were too anharmonic mostly came out at 0.4 to 0.9 times their measured conductivities, but CuI at 4 times. The force constants were fitted to the forces in 44 randomly displaced supercells, with Born charges found by perturbation theory with r²SCAN.", "By direction, the solution came to 2.16 W/(m K) in the plane of a and b, and 0.48 along c. The lowest isn't settled, since much of it is tunnelling between modes, which this method overestimates across weakly bound layers or chains. The middle principal value, 2.16, may be too high, since 100% of it is tunnelling between modes, which this method overestimates across weakly bound chains or molecules.", "The heat capacity is 3.54 MJ/(m³ K). In displacements as large as classical thermal motion's, the cubic forces are 24% of the harmonic ones. The strongest bonds set that figure, which says little of a loosely held atom. Over all the modes, most of which carry little heat, the phonons' widths are on average 99.5% of their frequencies, and would be 16.1% without four-phonon scattering. Four-phonon collisions make 95% of the scattering of those that carry the heat.", "Half of the heat is carried by phonons below 29 cm⁻¹, and nine tenths below 475, in a spectrum that reaches 3809 and whose widest gap runs from 1675 to 3729. Half is carried by free paths of over 0.07 nm, in modes that hold 0.23% of the heat capacity. Half is carried by phonons that are faster than 2.2 km/s, and half by those that live longer than 0.03 ps. These medians follow whichever modes still carry the heat, so more scattering can raise them.", "By frequency, in steps of 100 cm⁻¹ from zero, the shares of the heat are 69, 6, 4, 5, 7 and 4%, with 4% above 600. By branch, counted from the lowest at each wavevector, the first 6 carry 23, 12, 30, 0, 0 and 1%, and the other 96 together 34%.", "These are the 8 modes with the largest shares of the heat on this mesh of 175 wavevectors, each with its number of equivalent wavevectors, its frequency, speed and lifetime, and their joint share: branch 3 at q = (0, 0, 1/7), ×2, 27 cm⁻¹, 2.2 km/s, 0.42 ps, 21.1%; branch 3 at q = (1/5, 0, 0), ×6, 39 cm⁻¹, 3.7 km/s, 0.02 ps, 8.0%; branch 1 at q = (1/5, 0, 0), ×6, 18 cm⁻¹, 1.8 km/s, 0.08 ps, 7.6%; branch 1 at q = (1/5, 1/5, 0), ×6, 29 cm⁻¹, 1.4 km/s, 0.18 ps, 7.3%; branch 2 at q = (1/5, 0, 0), ×6, 22 cm⁻¹, 2.3 km/s, 0.03 ps, 4.7%; branch 2 at q = (1/5, 0, 1/7), ×12, 27 cm⁻¹, 1.9 km/s, 0.02 ps, 3.4%; branch 1 at q = (1/5, 0, 1/7), ×12, 24 cm⁻¹, 1.4 km/s, 0.03 ps, 2.5%; branch 1 at q = (0, 0, 1/7), ×2, 17 cm⁻¹, 1.8 km/s, 0.07 ps, 2.3%. The modes nearest Γ also stand for the longer waves that the mesh misses, so their shares, and those of the lowest frequencies, depend on the mesh. The four-phonon rates are sampled at random, so the lifetime and share of a mode that is scattered mostly that way can be far off.", "It would be 23% higher without four-phonon scattering, the same with one isotope of each element, and the same by relaxation times. Tunnelling between modes gives 100% of it, or 1.6 W/(m K), which is left out of the shares of the heat above. In grains of 100 nm, whose walls scatter every phonon, it is 1.60 W/(m K), or 100% as much. That includes 1.6 W/(m K) of tunnelling, which was calculated again with the walls' scattering added to the modes' widths. Of the heat in those grains, tunnelling aside, half is carried below 29 cm⁻¹ and nine tenths below 476, and the lowest three branches carry 64%. Tunnelling isn't calculated again for the mean values without four-phonon scattering and with one isotope of each element, but is held at 1.6 W/(m K).", "By the fitted force constants, the lowest optical mode at Γ is 44 cm⁻¹, with 93% of its kinetic energy on F (47% on F2 and 46% on F1); and the lowest mode of the waves that double the cell, at L, is 35 cm⁻¹, moving the atoms mostly along c, with 58% of its kinetic energy on F (30% on F2 and 28% on F1) and 39% on As. Under 40 cm⁻¹ the fit can be off by tens of cm⁻¹, and can hide a weak instability. A mode can be low because its atoms are heavy, so these shares needn't show which atom is held most loosely.", "At 600 K its phonons are strongly damped. Heat then also shifts their frequencies, which is left out, and can change the value by a third or more. The widths and the four-phonon share may be too high, and the conductivity too low, since the crystal has stiff bonds, with phonons up to 3809 cm⁻¹, and where such bonds swing, as in a molecular ion, this method can overstate four-phonon scattering. Hydrogen's zero-point motion is large, and its effect on the force constants is left out. In our test, r²SCAN gave LiH 1.5 times its measured conductivity, and NaH 3 times a pressed pellet's.", "A separate calculation of its harmonic spectrum, by frozen waves, found no imaginary mode at its own wavevectors."]}, "run_times": {"this_property": ["Drawing of randomly displaced supercells: 3 s on 4 vCPUs (AMD EPYC).", "r²SCAN+rVV10 single point, 48 runs: from 5 s (102 atoms, 4 k-points) to 29 s (170 atoms, 2×2×2 k-mesh) on 16 vCPUs (AMD EPYC), summing to 11 min.", "r²SCAN DFPT permittivity and Born charges with their ground state (34 atoms, 45 k-points, further k-points of its own for the field's response): 27 s on 16 vCPUs (AMD EPYC).", "phono3py and FourPhonon, phonon Boltzmann transport with three-phonon scattering and randomly sampled four-phonon processes, after a fit of force constants to given forces (34 atoms, 175 three-phonon q-points): 4.4 min on 16 vCPUs (AMD EPYC).", "Together these used 4.2 vCPU-hours."]}}